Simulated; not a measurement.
{"formula": "La6Ag2Zn", "space_group": "P-3m1", "property": "Bader charges", "method": {"name": "r²SCAN, with Bader's analysis of the density", "program": "our DFT code", "known_error": "In our tests on over 100 crystals, our DFT code's and VASP's mean charges of an element differed by 0.01 e in the median, and by about 0.3 e at most, in perchlorates, where our DFT code's match a calculation with all the electrons."}, "notes": ["Sites are numbered by element in the order of the structure's list, and are given only where an element's atoms differ by 0.05 e or more.", "A Bader charge is not an oxidation state: in a salt it's usually smaller, and in an alloy it also counts how the atoms share the space.", "Our own script averages the atoms' charges, and gives any maximum of the density on a bond between two like atoms of a non-metal or metalloid to those atoms.", "Electrons between the atoms, as in an electride, count as an atom's unless the density has a maximum there."], "values": {"mean_charges_e": {"La": 0.68, "Ag": -1.53, "Zn": -1.05}, "charges_of_unlike_sites_e": {"La1": 0.85, "La2": 1.22, "La3": -0.01}, "mean_basin_volumes_Å3": {"La": 29.7, "Ag": 33.7, "Zn": 29.0}}, "structure": {"cell": {"a": 5.531, "c": 10.362}, "sites": [["La", "2c", 0, 0, 0.3139], ["La", "2d", "1/3", "2/3", 0.1101], ["La", "2d", "1/3", "2/3", 0.4974], ["Ag", "2d", "1/3", "2/3", 0.8017], ["Zn", "1a", 0, 0, 0]], "relaxed_in": "r²SCAN", "starting_structure": "a calculated one from the Alexandria database"}, "ground_state": {"method": "r²SCAN", "program": "our DFT code", "energy_above_hull_meV_per_atom": 59, "magnetic_order": "none"}, "run_times": {"this_property": ["Our DFT code, r²SCAN single point with Bader charges (9 atoms, 405 k-points): 26 s on 4 vCPUs (AMD EPYC)."]}}